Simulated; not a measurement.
{"material": "amorphous SiO₂/largely crystalline HfO₂ with an oxide layer of 75% Pr and 25% Ba", "family": "dipole layers between amorphous silica and largely crystalline hafnia", "design": {"dopant": "Ba", "codopant": "Pr", "share": 75}, "added_cations_1e14_per_cm2": {"Ba": 1.81, "Pr": 5.44}, "method": "Learned potentials made this structure. NEP89 quenched the two films, and PET-MAD relaxed them, and then, with every mass set to 25 u, melted the middle of the stack at 5000 K, held it at 3200 K for 4.5 ps, cooled it to 1400 K in 9 ps and then to 100 K, and relaxed it. r²SCAN in our DFT code at 500 eV (PAW, Γ point, dipole correction) then relaxed it for up to 12 steps, towards 0.12 eV/Å. Atoms tagged 0 stayed where the potentials put them, and those tagged 2 moved as one body. The undoped stacks' and crystalline oxides' values were calculated beforehand in our DFT code, with the same PAW files. A threshold shift is the vacuum step of a blank, which is the same stack with a layer of HfO₂, less this stack's. The learned potential is poor for open 4f shells, so it melted La in place of Pr, and only the DFT relaxation tells the two apart. There Pr is trivalent, with its 4f electrons held in the core, so their levels are left out of the gap.", "check_against_measurements": "This method missed its check: for six elements, differences between mean shifts were 0.32 V off, where 0.25 was allowed and predicting no change gives 0.44. That supports a large change's direction, and not its size. The other quantities are unchecked. No measured shift was compared for Ba. No measured shift was compared for Pr.", "limits": "There is no silicon channel, gate metal or fixed charge, and the layer was put at the interface by hand. The potentials have no explicit long-range electrostatics. PET-MAD's energies favour large dipoles more than r²SCAN's do, so it probably exaggerates differences between layers. The slab's free faces can set its gap. The melt's height is fixed by an assumed volume for each oxide, which the added thickness mostly repeats.", "note": "This is one small glass. Its step scatters from glass to glass by 0.6 to 1.2 V, depending on the layer, so only the mean of many is a prediction. A state's shares are as our DFT code divides it among the atoms, and another division would give other shares.", "caution": "Some of these results are doubtful; see the notes after them.", "zero_of_the_shifts": "The blank only adds HfO₂ to HfO₂, which should shift nothing, yet its vacuum step lies 0.26 ± 0.05 V from that of the stack with no layer, for an unknown cause. So the zero of these shifts is unsure by about that much, and those from the blank were mostly more negative than the measured ones.", "threshold_shift_of_all_cells_V": {"mean": -0.905, "standard_error": 0.081, "cells": 128, "mean_from_the_stack_with_no_layer": -0.641}, "r2SCAN": {"vacuum_step_hafnia_less_silica_eV": -0.598, "slab_gap_eV": 4.263, "highest_filled_state_shares": {"O": 0.94, "Si": 0.02, "Hf": 0.03, "Ba": 0.0, "Pr": 0.0}, "lowest_empty_state_shares": {"O": 0.61, "Si": 0.08, "Hf": 0.03, "Ba": 0.14, "Pr": 0.14}, "threshold_shift_V": -0.176, "largest_force_left_eV_per_angstrom": 0.12, "dopants": {"Ba": {"effective_coordination_number": 5.17, "oxygen_bond_angstrom": 2.762, "share_of_its_oxygens_on_Si": 0.75, "share_of_its_oxygens_on_Hf": 0.25}, "Pr": {"effective_coordination_number": 5.6, "oxygen_bond_angstrom": 2.41, "share_of_its_oxygens_on_Si": 0.58, "share_of_its_oxygens_on_Hf": 0.46}}, "Si_O_Si_bridges": 41, "oxygens_on_one_Si": 14, "O_O_bonds": 0}, "structure_from_the_learned_potentials": {"cell_angstrom": [10.5, 10.5, 30.0], "elements": "O O O O O O Si O O O O Si O Si O O O O O O Si Si O O O Si O O Si Si O O Si O O O Si Si O O O Si O Si O Si O O O O O Si Si Si O O Si Si O Si O Si O Si O O O Si O O O Si O O O Hf O O O Hf Hf Hf O O O Hf Hf O O O O O O O O O O O Hf O O Hf O Hf O Hf O O Hf Hf O O Hf O O Hf Hf Hf O O O O O Hf Hf Hf O O O O O O Hf O O O Hf Hf O O Hf Hf O O O O O Ba Pr Pr Pr Ba O O O Pr O O O O O Pr Pr", "tags": "1000110101101101010001000110101111010011010010111001100011011011001000101211222212112122121222211111122121122121211221122221211112122112111222121111111111111111111", "positions_angstrom": [[8.487, 4.68, 11.97], [0.661, 9.747, 8.414], [6.392, 0.08, 6.15], [7.056, 6.276, 8.039], [8.735, 0.583, 11.885], [6.592, 4.33, 9.859], [3.548, 4.322, 8.661], [0.456, 8.514, 17.213], [1.014, 5.761, 5.791], [2.013, 8.983, 10.574], [2.819, 9.55, 14.346], [2.032, 4.522, 6.09], [2.474, 3.266, 12.836], [8.485, 0.474, 13.594], [0.21, 8.219, 6.296], [8.78, 1.976, 9.69], [8.786, 9.761, 7.139], [4.067, 5.148, 10.013], [6.623, 9.384, 8.564], [3.448, 2.837, 9.308], [7.683, 5.137, 8.97], [2.553, 7.981, 14.155], [4.848, 4.446, 7.692], [6.923, 8.059, 6.214], [3.56, 4.6, 5.438], [10.226, 6.303, 9.817], [4.324, 3.897, 14.508], [0.083, 6.417, 8.203], [1.58, 10.208, 9.646], [8.781, 2.547, 8.164], [8.606, 9.338, 13.831], [0.07, 4.774, 13.455], [0.26, 7.271, 16.287], [3.841, 7.075, 14.501], [0.452, 0.403, 6.036], [10.257, 2.724, 11.815], [10.4, 6.648, 6.593], [6.131, 1.59, 6.717], [0.281, 5.017, 10.654], [0.545, 9.592, 12.666], [1.228, 3.154, 5.641], [10.081, 4.336, 12.006], [7.602, 1.926, 7.276], [0.953, 1.858, 6.602], [6.977, 0.804, 14.011], [5.069, 4.354, 6.085], [8.601, 6.155, 9.872], [2.032, 7.434, 12.663], [6.056, 5.736, 11.93], [2.431, 1.623, 7.212], [10.278, 2.245, 7.656], [9.712, 1.488, 10.927], [5.362, 4.632, 10.911], [3.51, 1.493, 8.404], [5.62, 2.829, 5.765], [5.017, 1.381, 7.87], [8.177, 7.984, 14.543], [7.398, 5.449, 12.883], [8.871, 6.285, 6.106], [4.039, 2.974, 13.171], [0.614, 0.785, 10.439], [7.275, 6.494, 6.448], [7.802, 7.012, 13.271], [1.076, 8.41, 11.763], [2.263, 4.556, 7.702], [8.531, 4.134, 8.032], [4.992, 3.388, 11.884], [10.399, 9.663, 6.969], [6.222, 5.468, 5.693], [3.064, 0.186, 9.213], [1.346, 7.32, 15.063], [7.186, 9.444, 7.028], [9.093, 1.536, 18.795], [4.067, 10.182, 24.549], [2.573, 9.39, 18.738], [9.312, 7.986, 20.509], [9.303, 2.535, 22.548], [7.563, 7.742, 24.504], [7.569, 10.184, 24.552], [5.814, 3.783, 24.132], [5.786, 2.825, 20.454], [7.566, 1.124, 23.027], [8.488, 9.59, 17.852], [7.603, 3.851, 20.633], [4.065, 2.489, 24.499], [7.374, 7.943, 17.587], [4.069, 6.369, 23.026], [9.316, 0.005, 22.738], [3.989, 3.907, 20.59], [4.064, 4.932, 24.557], [0.428, 9.112, 20.224], [2.309, 2.529, 22.546], [0.57, 4.929, 24.562], [9.311, 7.783, 22.546], [5.818, 0.006, 22.734], [8.84, 7.066, 18.774], [9.327, 4.336, 18.77], [4.307, 0.576, 16.876], [2.261, 2.679, 20.413], [7.532, 6.582, 20.911], [0.421, 6.588, 20.775], [5.819, 9.034, 24.124], [5.812, 2.532, 22.544], [4.027, 5.37, 19.132], [7.564, 4.934, 24.561], [9.366, 2.764, 20.398], [0.569, 1.435, 20.853], [0.56, 2.487, 24.502], [9.313, 3.784, 24.136], [5.81, 8.063, 20.463], [5.818, 5.253, 22.742], [4.06, 1.361, 20.834], [7.566, 6.372, 23.032], [4.162, 6.668, 20.832], [5.808, 4.245, 18.916], [2.32, 9.031, 24.124], [0.57, 6.366, 23.029], [7.496, 0.283, 19.189], [5.863, 1.477, 18.926], [2.325, 7.778, 22.54], [7.559, 2.49, 24.504], [4.073, 7.74, 24.497], [9.318, 5.257, 22.749], [2.34, 8.143, 20.316], [4.066, 1.12, 23.024], [0.667, 5.352, 19.069], [2.338, 6.649, 18.998], [4.175, 9.213, 20.593], [7.637, 9.19, 20.52], [0.575, 7.737, 24.496], [2.546, 1.52, 18.738], [2.318, 5.251, 22.739], [9.317, 9.035, 24.129], [7.375, 5.821, 17.075], [1.561, 2.792, 15.554], [0.568, 10.178, 24.555], [7.539, 5.327, 19.177], [4.13, 0.134, 19.01], [5.917, 6.866, 18.822], [2.314, 0.003, 22.736], [0.565, 1.119, 23.029], [2.316, 3.782, 24.132], [9.263, 7.326, 15.545], [5.819, 7.781, 22.54], [7.183, 4.676, 14.254], [7.57, 1.366, 20.934], [2.272, 4.109, 18.749], [7.565, 8.728, 10.594], [1.453, 1.101, 13.666], [5.08, 10.295, 14.942], [5.523, 5.773, 15.564], [9.155, 3.798, 15.894], [4.004, 5.088, 17.069], [0.58, 3.928, 20.558], [10.444, 7.594, 10.812], [2.05, 4.907, 14.535], [5.955, 9.348, 18.569], [0.42, 5.763, 16.908], [9.647, 1.302, 14.337], [6.857, 8.199, 15.542], [4.049, 1.423, 13.64], [0.508, 10.454, 18.304], [3.393, 2.767, 16.877]]}, "structure_after_r2SCAN": {"cell_angstrom": [10.5, 10.5, 30.0], "elements": "O O O O O O Si O O O O Si O Si O O O O O O Si Si O O O Si O O Si Si O O Si O O O Si Si O O O Si O Si O Si O O O O O Si Si Si O O Si Si O Si O Si O Si O O O Si O O O Si O O O Hf O O O Hf Hf Hf O O O Hf Hf O O O O O O O O O O O Hf O O Hf O Hf O Hf O O Hf Hf O O Hf O O Hf Hf Hf O O O O O Hf Hf Hf O O O O O O Hf O O O Hf Hf O O Hf Hf O O O O O Ba Pr Pr Pr Ba O O O Pr O O O O O Pr Pr", "tags": "1000110101101101010001000110101111010011010010111001100011011011001000101211222212112122121222211111122121122121211221122221211112122112111222121111111111111111111", "positions_angstrom": [[8.448, 4.428, 11.792], [0.661, 9.747, 8.414], [6.392, 0.08, 6.15], [7.056, 6.276, 8.039], [8.726, 0.465, 11.748], [6.563, 4.297, 9.778], [3.548, 4.322, 8.661], [0.517, 8.245, 17.107], [1.014, 5.761, 5.791], [2.063, 8.905, 10.501], [2.661, 9.584, 14.236], [2.032, 4.522, 6.09], [2.415, 3.136, 12.626], [8.468, 0.284, 13.434], [0.21, 8.219, 6.296], [8.795, 1.963, 9.67], [8.786, 9.761, 7.139], [4.048, 5.161, 9.996], [6.623, 9.384, 8.564], [3.448, 2.837, 9.308], [7.683, 5.137, 8.97], [2.652, 7.99, 14.064], [4.848, 4.446, 7.692], [6.923, 8.059, 6.214], [3.56, 4.6, 5.438], [10.238, 6.212, 9.797], [4.238, 3.923, 14.238], [0.083, 6.417, 8.203], [1.601, 10.162, 9.637], [8.781, 2.547, 8.164], [8.582, 9.134, 13.496], [-0.001, 4.726, 13.336], [0.354, 7.09, 16.086], [4.154, 7.491, 14.391], [0.452, 0.403, 6.036], [10.274, 2.588, 11.818], [10.4, 6.648, 6.593], [6.131, 1.59, 6.717], [0.249, 4.854, 10.54], [0.526, 9.478, 12.541], [1.228, 3.154, 5.641], [10.061, 4.2, 11.905], [7.602, 1.926, 7.276], [0.953, 1.858, 6.602], [6.947, 0.565, 13.811], [5.069, 4.354, 6.085], [8.606, 6.133, 9.878], [2.17, 7.388, 12.588], [6.035, 5.619, 11.879], [2.431, 1.623, 7.212], [10.278, 2.245, 7.656], [9.718, 1.403, 10.871], [5.338, 4.553, 10.84], [3.51, 1.493, 8.404], [5.62, 2.829, 5.765], [5.017, 1.381, 7.87], [8.263, 7.794, 14.284], [7.416, 5.236, 12.735], [8.871, 6.285, 6.106], [3.979, 2.885, 12.989], [0.648, 0.738, 10.427], [7.275, 6.494, 6.448], [7.937, 6.762, 13.064], [1.145, 8.308, 11.7], [2.263, 4.556, 7.702], [8.531, 4.134, 8.032], [4.966, 3.247, 11.716], [10.399, 9.663, 6.969], [6.222, 5.468, 5.693], [3.064, 0.186, 9.213], [1.579, 7.147, 14.981], [7.186, 9.444, 7.028], [9.146, 1.334, 18.389], [4.108, 9.907, 24.149], [2.654, 9.154, 18.398], [9.383, 7.743, 20.132], [9.345, 2.261, 22.147], [7.604, 7.467, 24.103], [7.61, 9.91, 24.151], [5.856, 3.508, 23.731], [5.823, 2.6, 20.07], [7.607, 0.85, 22.626], [8.582, 9.382, 17.5], [7.632, 3.614, 20.249], [4.106, 2.214, 24.098], [7.475, 7.733, 17.262], [4.111, 6.095, 22.625], [9.358, -0.269, 22.337], [4.02, 3.665, 20.228], [4.105, 4.658, 24.157], [0.519, 8.859, 19.965], [2.351, 2.254, 22.146], [0.611, 4.654, 24.161], [9.352, 7.508, 22.146], [5.86, -0.268, 22.334], [8.915, 6.804, 18.409], [9.36, 4.095, 18.415], [4.384, 0.375, 16.578], [2.305, 2.432, 20.02], [7.567, 6.338, 20.518], [0.421, 6.302, 20.4], [5.86, 8.76, 23.723], [5.853, 2.258, 22.143], [4.037, 5.128, 18.772], [7.606, 4.659, 24.161], [9.394, 2.536, 20.011], [0.611, 1.159, 20.412], [0.601, 2.212, 24.102], [9.354, 3.509, 23.736], [5.876, 7.836, 20.084], [5.859, 4.979, 22.341], [4.102, 1.12, 20.431], [7.607, 6.098, 22.631], [4.218, 6.43, 20.43], [5.826, 4.029, 18.535], [2.361, 8.756, 23.724], [0.611, 6.092, 22.628], [7.545, 0.069, 18.796], [5.929, 1.287, 18.538], [2.367, 7.504, 22.139], [7.6, 2.216, 24.104], [4.114, 7.465, 24.097], [9.359, 4.982, 22.349], [2.427, 7.91, 19.947], [4.107, 0.846, 22.624], [0.698, 5.1, 18.721], [2.357, 6.401, 18.652], [4.252, 8.979, 20.242], [7.709, 8.941, 20.112], [0.616, 7.463, 24.095], [2.565, 1.276, 18.333], [2.359, 4.976, 22.338], [9.358, 8.761, 23.729], [7.439, 5.611, 16.704], [1.537, 2.63, 15.357], [0.609, 9.903, 24.154], [7.567, 5.1, 18.801], [4.193, -0.099, 18.64], [5.98, 6.662, 18.422], [2.356, -0.272, 22.335], [0.606, 0.844, 22.628], [2.357, 3.508, 23.731], [9.402, 7.253, 15.284], [5.86, 7.507, 22.139], [7.138, 4.456, 14.08], [7.635, 1.118, 20.538], [2.318, 3.857, 18.377], [7.532, 8.651, 10.615], [1.414, 1.032, 13.487], [5.043, 10.004, 14.664], [5.534, 5.696, 15.29], [9.097, 3.5, 15.686], [3.985, 4.915, 16.708], [0.625, 3.67, 20.193], [10.539, 7.444, 10.802], [1.973, 4.745, 14.445], [6.015, 9.149, 18.206], [0.464, 5.52, 16.559], [9.608, 1.084, 14.226], [6.93, 7.997, 15.248], [4.029, 1.379, 13.583], [0.567, 10.276, 18.118], [3.479, 2.54, 16.525]]}, "notes_on_the_results": {"known_limit": "Where our DFT code holds a lanthanide's 4f shell in the core, it uses pslibrary's PAW files with an added f projector. That projector was set by agreement with VASP, so a repeat in VASP isn't wholly independent. "}, "run_times": ["melt and quench of 2 cells with the learned potential PET-MAD, 64 runs (163 atoms): 4,009 to 5,451 s each on 4 vCPUs (AMD EPYC).", "r²SCAN relaxation in our DFT code, 128 runs (163 atoms): 138 to 1,197 s each on 16 vCPUs (AMD EPYC, Intel Xeon).", "HSE06 single point in our DFT code, 4 runs (163 atoms): 580 to 788 s each on 16 vCPUs (AMD EPYC)."]}